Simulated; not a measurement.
{"formula": "K3Ca2PdO6", "space_group": "C2/m", "property": "magnetic ground state among collinear orders", "method": {"name": "r²SCAN", "program": "dft", "known_error": "On oxides and halides that come out as metals without a U in our tests, it told rightly whether a magnet has a net moment or is an antiferromagnet in 25 of 44, and gave moments to 32 of 38 that have no magnetic order. Its competing phases and elements may have used any of our builds. Put on one zero, their energies agreed within 0.13 meV per atom in nine of ten, but about one magnetic run in fifty ended in another state."}, "notes": ["The moments are spins alone, and a site's is that within a sphere whose radius is about 0.4 of its atom's shortest bond.", "A label such as O1 counts that element's sites, in the structure's order.", "Without a U, r²SCAN can turn an insulating oxide or halide with moments into a metal.", "r²SCAN can give a metal moments that are too large, or that the real one lacks, and can choose the wrong order."], "caution": "Some of these results are doubtful; see the notes after them.", "values": {"magnetic_order": "ferromagnetic", "kind_of_order_is_decided_in_this_method": true, "net_moment_μB_per_formula_unit": 1.0, "magnetisation_T": 0.066, "site_moments_μB": {"Pd": 0.31, "O1": 0.09, "O2": 0.1}, "spin_polarisation_at_fermi_level_percent": -100, "whole_band_gap_of_the_insulating_spin_eV": 2.34, "list_of_orders": [{"order": "parallel spins", "energy_meV_per_magnetic_atom": 0}, {"order": "spins opposed in none of the Pd–Pd pairs at 5.79 Å, all at 6.36 Å and all at 7.18 Å", "energy_meV_per_magnetic_atom": 13.0}, {"order": "spins opposed in 1/3 of the Pd–Pd pairs at 5.79 Å, half at 6.36 Å and none at 7.18 Å", "energy_meV_per_magnetic_atom": 14.5}, {"order": "spins opposed in 2/3 of the Pd–Pd pairs at 5.79 Å, all at 6.36 Å and none at 7.18 Å", "energy_meV_per_magnetic_atom": 24}]}, "structure": {"cell": {"a": 5.798, "b": 10.025, "c": 6.365, "beta": 107.82}, "sites": [["K", "2a", 0, 0, 0], ["K", "4g", 0, 0.3321, 0], ["Ca", "4h", 0, 0.1664, 0.5], ["Pd", "2d", 0, 0.5, 0.5], ["O", "4i", 0.2694, 0, 0.6878], ["O", "8j", 0.2092, 0.3534, 0.687]], "relaxed_in": "r²SCAN", "starting_structure": "a calculated one from the Alexandria database"}, "ground_state": {"method": "r²SCAN", "program": "dft", "energy_above_hull_meV_per_atom": 50}, "notes_on_the_results": {"notes": ["By their coarse meshes of k-points, the list's energies can be several meV off.", "The polarisation is averaged over about 0.1 eV, and is negative since it favours the minority spin.", "This is the lowest state found from eight collinear starts. The list's distances and energies, per Pd, are from rougher runs with fewer k-points, on the structure relaxed from parallel spins. With the full k-points, and relaxed only where that promised a gain, the best other state lies 13.3 meV per Pd higher. The list leaves out further states, from +28 up.", "The ground state's Fermi level lies about 0.2 eV below a gap of about 2.0 eV, with 1 hole between them for every 12 atoms. It is a half-metal, with its gap in the majority spin."]}}